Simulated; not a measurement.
{"formula": "C3H8Cl4N2O2W", "space_group": "P2_1/c", "property": "Bader charges", "method": {"name": "r²SCAN+rVV10, with Bader's analysis of the density", "program": "our DFT code", "known_error": "In our tests on over 100 crystals, our DFT code's and VASP's mean charges of an element differed by 0.01 e in the median, and by about 0.3 e at most, in perchlorates, where our DFT code's match a calculation with all the electrons."}, "notes": ["Sites are numbered by element in the order of the structure's list, and are given only where an element's atoms differ by 0.05 e or more.", "A Bader charge is not an oxidation state: in a salt it's usually smaller, and in an alloy it also counts how the atoms share the space.", "Our own script averages the atoms' charges, and gives any maximum of the density on a bond between two like atoms of a non-metal or metalloid to those atoms.", "The values leave out spin–orbit coupling."], "caution": "The crystal's structure or ground state is in some doubt; see the notes after the results.", "structure": {"cell": {"a": 9.268, "b": 10.055, "c": 14.711, "beta": 131.4}, "sites": [["N", "4e", 0.0386, 0.1061, 0.1358], ["N", "4e", 0.1714, 0.7397, 0.5317], ["H", "4e", 0.0519, 0.6119, 0.3484], ["H", "4e", 0.1926, 0.7097, 0.099], ["H", "4e", 0.2182, 0.6947, 0.9169], ["H", "4e", 0.1748, 0.5777, 0.7126], ["H", "4e", 0.2894, 0.4393, 0.8117], ["H", "4e", 0.3702, 0.672, 0.5168], ["H", "4e", 0.3019, 0.0382, 0.1972], ["H", "4e", 0.4057, 0.6647, 0.0729], ["W", "4e", 0.2876, 0.225, 0.5147], ["C", "4e", -0.0104, 0.1676, 0.0388], ["C", "4e", 0.2114, 0.0272, 0.2192], ["C", "4e", 0.2973, 0.7366, 1.0074], ["O", "4e", 0.0943, 0.1572, 1.0109], ["O", "4e", 0.4393, 0.1194, 0.5244], ["Cl", "4e", 0.025, 0.0795, 0.3871], ["Cl", "4e", 0.1787, 0.1567, 0.8439], ["Cl", "4e", 0.3535, 0.1391, 0.685], ["Cl", "4e", 0.4861, 0.6079, 0.37]], "relaxed_in": "r²SCAN+rVV10", "starting_structure": "a measured one from the Crystallography Open Database"}, "values": {"mean_charges_e": {"N": -1.28, "H": 0.16, "W": 2.73, "C": 0.9, "O": -1.04, "Cl": -0.52}, "charges_of_unlike_sites_e": {"H1": 0.45, "H2": 0.47, "H3": 0.05, "H4": 0.05, "H5": 0.06, "H6": 0.05, "H7": 0.08, "H8": 0.07, "C1": 2.01, "C2": 0.34, "C3": 0.34, "O1": -1.28, "O2": -0.8}, "mean_basin_volumes_Å3": {"N": 13.4, "H": 5.8, "W": 10.3, "C": 7.4, "O": 14.8, "Cl": 30.3}}, "ground_state": {"method": "r²SCAN+rVV10", "program": "our DFT code", "energy_above_hull_meV_per_atom": 183, "magnetic_order": "none"}, "notes_on_the_results": {"notes": ["The remaining notes are on the crystal's structure and ground state.", "The crystal's relaxation moved far from the starting structure.", "In our tests on crystals of molecules, so narrow a gap in r²SCAN+rVV10 was typically 25 to 40% narrower than HSE06's."]}, "run_times": {"this_property": ["Our DFT code, r²SCAN+rVV10 single point with Bader charges (80 atoms, 48 k-points): 86 s on 16 vCPUs (Intel Xeon)."]}}